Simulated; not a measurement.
{"formula": "MnFeGe", "space_group": "P-3m1", "property": "dilute substitutional solute", "of": {"solute": "B", "on_the_site_of": "Ge"}, "method": {"name": "r²SCAN supercell, relaxed in a fixed cell and corrected for its strain", "program": "dft", "known_error": "In pure non-magnetic metals, plain r²SCAN missed 22 measured heats of solution by 0.13 eV on average and up to 0.5, 32 changes of volume by 0.6 Å³ and up to 3.8, with transition metals' the worst, and 18 bindings with a vacancy by 0.07 eV and up to 0.2, and all three heats at saturation were 0.3 to 0.7 eV too high; no compound was checked; no magnet was checked in this functional."}, "notes": ["The remaining notes are on the crystal's structure and ground state.", "r²SCAN puts the magnetic metals Cr, Fe and Co too low in energy beside many of their compounds, so one that has been made can seem unstable, most of all where that element is among its competing phases.", "r²SCAN can give a metal moments that are too large, or that the real one lacks, and can choose the wrong order.", "r²SCAN's large moments on Mn made several metals' volumes over 5% too large in our tests."], "caution": "The crystal's structure or ground state is in some doubt; see the notes after the results.", "values": {"replaces": "Ge", "heat_of_solution_from_its_element_eV": 0.44, "chemical_potential_of_the_replaced_atom_for_that_heat_from_its_element_eV": -0.2, "heat_of_solution_at_saturation_eV": 1.18, "change_of_volume_Å3_per_solute_atom": -10.4}, "structure": {"cell": {"a": 4.132, "c": 5.325}, "sites": [["Mn", "1a", 0, 0, 0], ["Mn", "1b", 0, 0, 0.5], ["Fe", "2d", "1/3", "2/3", 0.2014], ["Ge", "2d", "1/3", "2/3", 0.7387]], "relaxed_in": "r²SCAN", "starting_structure": "a calculated one from the Open Quantum Materials Database"}, "ground_state": {"method": "r²SCAN", "program": "dft", "energy_above_hull_meV_per_atom": 97, "magnetic_order": "ferrimagnetic"}, "notes_on_the_results": {"notes": ["One atom of B took the place of one of Ge in a ferrimagnetic supercell of 72 atoms that repeats every 9.8 Å, and the atoms were relaxed in the fixed cell.", "Its heat of solution on Ge is 0.44 eV, counted from α-rhombohedral B (space group R-3m). By these energies the host lies above a mixture of other phases, and so can't grow in equilibrium. The conditions that those would set stand in for its growth, and of them the one that favours the solute most is taken, with a chemical potential, counted from the element at 0 K, of −0.20 eV for Ge, in equilibrium with solid Fe₃Ge from the Materials Project and solid Fe₉Ge (structure by analogy). At saturation the heat on Ge is 1.18 eV, with chemical potentials, counted from the elements at 0 K, of −0.73 eV for B and −0.20 eV for Ge, in equilibrium with solid Fe₃Ge from the Materials Project, solid Mn₄FeGe₃ from the Materials Project, solid MnB from the Materials Project and solid Fe₉Ge (structure by analogy). That heat depends on how stable solid Fe₉Ge really is, for which only a predicted structure was used. The higher the heat at saturation, the less dissolves there. The other elements' sites weren't calculated, and may be cheaper. The host lies 86 meV per atom above its competing phases of other formulas, and is taken as level with them for the chemical potentials, which is a convention: setting them by the host and some of those phases could move a heat by many times that much.", "Relaxing moves the nearest atoms: 5 Fe by between 0.21 Å inwards and 0.17 Å outwards; 6 Mn by 0.02 to 0.18 Å inwards. The B ends 0.41 Å off the site, and as nearest neighbours has 5 Fe at 2.02 to 3.44 Å, 6 Mn at 2.56 to 2.74 Å and 3 Ge at 3.38 Å. By the cell's stress and the host's bulk modulus, each atom of B would shrink the crystal by 10.4 Å³, or 79% of a mean atom's volume. For the fixed cell's strain, 0.03 eV has been taken off its energy there. For a large misfit, larger cells changed the heats by up to 0.2 eV in our three tests, and may change them by more. One Fe lies 7.8 Å away, about as far as the supercell reaches, yet its bond to one Ge, which is 5.3 Å from the defect, goes from 2.86 to 2.69 Å. So the distortion may be that of the defect and its copies together, and a lone one's may differ. The B has next to no moment. It changes the crystal's net moment by −0.52 μB.", "No site between the atoms was calculated, and B usually prefers one in a metal. The cell was relaxed again after the B had been pushed 0.3 Å off its place, so that no symmetry could hold it. That gained no more than 0.02 eV. A lower form may still have been missed. Zero-point motion and the entropy of vibrations are left out.", "The remaining notes are on the crystal's structure and ground state.", "The crystal's relaxation began in space group P6_3/mmc with 6 atoms in the primitive cell, and didn't keep that symmetry.", "The crystal lies 97 meV per atom above another structure of this formula, one built by analogy with a form of MnNiGe, in space group Pnma.", "Against the structure on which the magnetic orders were first compared, the lowest one's relaxation strains the crystal by up to 1.3% and shifts atoms by up to 0.26 Å."]}, "run_times": {"this_property": ["Choice of a supercell: 3 s on 16 vCPUs (AMD EPYC).", "r²SCAN single point (6 atoms, 1,920 k-points, spin-polarised): 42 s on 16 vCPUs (AMD EPYC).", "r²SCAN single point, 3 runs (spin-polarised): from 36 s (6 atoms, 1,920 k-points) to 6.5 min (72 atoms, 160 k-points) on 16 vCPUs (AMD EPYC), summing to 7.8 min.", "r²SCAN relaxation in a fixed cell, 3 runs (72 atoms, 3×3×3 k-mesh, spin-polarised): from 2.5 min (5 steps) to 6.6 min (6 steps) on 16 vCPUs (AMD EPYC), summing to 12 min.", "Together these used 5.5 vCPU-hours.", "Its runs, timed or not, include those on the perfect crystal, but not any shared ones behind its elements' energies and its competing phases."]}}